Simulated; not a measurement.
{"formula": "Sc2ZnSi", "space_group": "P2_1/m", "property": "orbital make-up of the electronic states", "method": {"name": "r²SCAN, with Löwdin's projections of the states", "program": "our DFT code", "known_error": "In our tests on 61 crystals, our DFT code and VASP agreed within 0.05 eV on a centre and 1 point on a share nine times in ten, but another choice of orbitals often changes a share by 10 to 60% of itself, and typically moves a centre by 0.1 eV, or by 0.3 for an early metal's d and 0.7 for a metal's p."}, "notes": ["Our DFT code projects the states on free atoms' orbitals, made orthogonal by Löwdin's method, and our own script averages over energy, so counts and shares are approximate.", "A shell's centre is the mean energy of the middle 80% of its filled states, over all its element's atoms, and its marks are the means around their 10% and 90% points. Its count includes its share of the bonds, so a formally empty shell has one too.", "In our tests against measurement (in arXiv:1505.05245 and arXiv:2007.11150), r²SCAN put the d states of Zn and Cd 1.6 to 3.2 eV too high.", "Energies are from the Fermi level, and states are counted down to −17 eV. A shell may have gaps between its marks, so its centre is a mean and needn't be a level. Weight in a distant band can pull a mark far out, and the centre too.", "Densities of states are of both spins, and are converged to about 5%, except beside narrow peaks and in dips. Those at the Fermi level are averaged over about 0.1 eV, so beside a steep edge they take in its tail.", "The rest of the states lies in shells that aren't named, such as most elements' outer s, or in no orbital, as between the atoms. Most metals' empty p shells aren't projected on, so their neighbours' counts and shares take in part of that weight.", "The d shell of Sc is wide enough to take in part of the neighbours' states, so its weight in the filled states and at the Fermi level can be too high."], "caution": "The crystal's structure or ground state is in some doubt; see the notes after the results.", "structure": {"cell": {"a": 5.405, "b": 3.847, "c": 7.735, "beta": 109.2}, "sites": [["Sc", "2e", 0.2056, 0.25, 0.4267], ["Sc", "2e", 0.7168, 0.25, 0.9316], ["Zn", "2e", 0.6318, 0.25, 0.2886], ["Si", "2e", 0.1403, 0.25, 0.7885]], "relaxed_in": "r²SCAN", "starting_structure": "a calculated one from the Alexandria database"}, "values": {"filled_shells": {"Sc 3d": {"electrons_per_atom": 1.9, "centre_eV": -1.47, "lower_mark_eV": -5.2, "upper_mark_eV": -0.2}, "Zn 3d": {"electrons_per_atom": 9.9, "centre_eV": -7.34, "lower_mark_eV": -7.5, "upper_mark_eV": -7.1}, "Si 3p": {"electrons_per_atom": 3.7, "centre_eV": -2.56, "lower_mark_eV": -5.4, "upper_mark_eV": -1.0}}, "states_at_the_fermi_level_per_eV_per_atom": 0.73, "mean_states_per_eV_per_atom_in_ranges_from_the_fermi_level": {"−1.5 to 0 eV": 0.66, "−0.3 to 0 eV": 0.75, "0 to 0.3 eV": 0.76, "0 to 1.5 eV": 0.64}, "shares_at_the_fermi_level_percent": {"Sc 3d": 79, "Si 3p": 5, "Zn 3d": 1, "the rest": 16}, "states_at_the_fermi_level_per_eV_per_atom_of_its_element": {"Sc 3d": 1.15, "Zn 3d": 0.019, "Si 3p": 0.14}}, "ground_state": {"method": "r²SCAN", "program": "our DFT code", "energy_above_hull_meV_per_atom": 65, "magnetic_order": "ferromagnetic", "kind_of_order_is_decided_in_this_method": false}, "notes_on_the_results": {"notes": ["Within 1.5 eV of the Fermi level the density of states, per eV and atom and averaged over about 0.1 eV, is highest (0.84) at −0.35 eV. It stays above half of that from −0.78 to +1.48 eV. Within 1.5 eV of the Fermi level it is lowest (0.39) at −0.80 eV.", "The remaining notes are on the crystal's structure and ground state.", "The magnetic order is undecided, since the lowest states are too close to rank with confidence. DFT often gives a metal weak moments that the real one lacks, so this one's may not be real."]}, "run_times": {"this_property": ["Our DFT code, r²SCAN single point with density of states (8 atoms, 315 k-points, 1,989-point k-mesh for the density of states, spin-polarised): 65 s on 16 vCPUs (AMD EPYC)."]}}